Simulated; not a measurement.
{"formula": "NaCl", "space_group": "Fm-3m", "property": "relaxed structure and ground state", "method": {"name": "r²SCAN+D3", "program": "dft", "in_general": "The crystal is relaxed with density functional theory in a plane-wave PAW code, using r²SCAN+D3, with spin. That is r²SCAN, a meta-GGA functional, with the D3(BJ) correction for dispersion forces. DFT starts from a learned potential's guess (PET-MAD or PET-OMat) where that lies near the starting structure, and from the starting structure too where the guess goes far. A few collinear magnetic orders are tried wherever a moment survives, and the relaxation keeps the starting symmetry unless such an order lowers it. All this is at 0 K, for perfectly ordered crystals, without zero-point energy, spin–orbit coupling or a Hubbard U. D3 adds an attraction between pairs of atoms, whose strength goes by their elements and their numbers of neighbours. It is used with Becke–Johnson damping and without its three-body term. D4 has one, but its pair terms differ too, since they depend on charges and have other fitted numbers. In the binding between layers, chains or molecules, that difference outweighed the triples in about half of 38 crystals that we compared. For some elements the pairs' strength can change abruptly with the number of neighbours, which put steps of up to 75 meV per atom in the energies of their measured crystals as we scaled the cells. Such steps turned up with Cr, Mn, Fe, Co, Ni, Ge, Mo, Tc, Ru, Pd, In, Sn, W, Re, Tl and Pb, though seldom with some of them."}, "values": {"volume_Å3_per_atom": 21.43, "density_g_per_cm3": 2.26, "formation_energy_eV_per_atom": -2.165, "band_gap_eV": 6.09, "least_direct_gap_eV": 6.09, "magnetic_order": "none"}, "structure": {"cell": {"a": 5.555}, "sites": [["Na", "4a", 0, 0, 0], ["Cl", "4b", 0.5, 0.5, 0.5]], "relaxed_in": "r²SCAN+D3", "starting_structure": "a measured one from the Crystallography Open Database", "before_relaxation": {"space_group": "Fm-3m", "cell": {"a": 5.639}, "sites": [["Na", "4a", 0, 0, 0], ["Cl", "4b", 0.5, 0.5, 0.5]]}}, "measured": ["Measured at 295 K: a = 5.639 Å (Jürgens et al., Inorganic Chemistry, 2000; COD 4300180). The relaxed volume is 4.4% smaller."], "notes_on_the_results": {"notes": ["Relaxed NaCl: space group Fm-3m, 2 atoms in the primitive cell, 21.43 Å³ per atom, 2.26 g/cm³", "Neighbours: Na has 6 Cl at 2.78 Å [NaCl₆ octahedron]. Cl has 6 Na at 2.78 Å. The shortest Na–Na distance is 3.93 Å.", "Formation energy: −2.165 eV per atom, from bcc Na (space group Im-3m) and Cl₂ molecules.", "Magnetism: no moments survive from a start with parallel spins.", "Band gap (r²SCAN+D3): 6.09 eV, direct, at Γ."]}, "run_times": {"this_calculation": ["r²SCAN+D3 single point, 2 runs (2 atoms): 1 s (1,024 k-points) and 2 s (6×6×6 k-mesh, spin-polarised) on 4 vCPUs (Intel Xeon).", "r²SCAN+D3 relaxation (2 atoms, 6×6×6 k-mesh, 4 steps): 2 s on 4 vCPUs (Intel Xeon).", "r²SCAN+D3 single point with band energies, 2 runs (2 atoms, 6×6×6 k-mesh): 2 s (bands at 2 k-points) and 3 s (bands at 68 k-points) on 4 vCPUs (Intel Xeon).", "s-dftd3, D3 dispersion energies at several volumes (2 atoms): 1 s on 4 vCPUs (AMD EPYC).", "Together these used 44 vCPU-seconds."]}}